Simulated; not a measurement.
{"fragment": "Cu(iPr-amd)", "formula": "CuC8H17N2", "covered_by": "Cu*, 40 in the cell, or 21.9 a nm²", "abbreviations": {"iPr-amd": "N,N'-diisopropylacetamidinate, C8H17N2"}, "face": "θ-CuAl₂(001)", "about": "Part of a network of reactions for the thermal atomic layer deposition of CuAl2 on itself. The slab was cut from the crystal at rev-vdW-DF2's lattice (a = 6.044, c = 4.870 Å), and is 7.1 Å thick, with its lowest 55% of atoms held and Al outermost. In rev-vdW-DF2 it had the lowest surface energy of 29 endings of 9 low-index faces that aren't polar, each in its smallest cell, at chemical potentials midway between those of the film's equilibria with its two neighbouring solids. In rev-vdW-DF2's tests of this slab with Cl, CO and an adatom, a finer k-mesh than the energies' moved an energy of adsorption by up to 0.07 eV (5.8%), a wider cell (where the site was the same) by 0.02 eV (1.8%), and more held layers by 0.10 eV (8.0%), where the percentages are of those energies' mean size. The film is taken to be this form of the crystal, though it may grow in another, or be amorphous.", "method": "Plane-wave PAW DFT in our DFT code. rev-vdW-DF2 made the structures and vibrations, from starts that learned potentials proposed, and r²SCAN+rVV10, optB88-vdW and RPBE are single points on those structures. optB88-vdW is close kin to rev-vdW-DF2, so their agreement shows little. RPBE has no dispersion, so it binds large fragments too weakly, to the slab and to each other. A star marks what is adsorbed. Energies are electronic, with no zero-point energy unless they say so. PET-MAD ran with D3 dispersion. The slab is Al80Cu30, with its lowest 60 atoms held, in a cell of 1.83 nm² by 27.5 Å, with a dipole correction. Its k-mesh is 2×2 shifted for structures and 3×3 for energies, which are extrapolated from a Gaussian smearing of 0.2 eV. Each energy had a search for lower electronic states. rev-vdW-DF2's also tested for a magnet, and the other methods have spin only where it found one. In a bond or a structure the slab's atoms are marked (s) and the layer's (l), and z is from the slab's highest atom under the layer alone. Atoms count as bonded within 1.22 times the sum of their covalent radii plus 0.1 Å, and hollows of different stacking aren't told apart. Wavenumbers are with the slab held still, so by the reduced mass the stretch of a bond to one of its atoms is too low, by up to about half where that atom is much the lighter. The layer is held still too, so the stretch of a heavy atom's bond to one of its light atoms can be several times too low. The layer serves as the surface. Its atoms stay near their places in the lowest arrangement found in which all touch the slab, and none of the slab's moves by over about 1.8 Å. Each energy is taken against that layer alone. Whatever the equation names is added to the whole layer. Whether such a layer would form, or last at a process's temperature, isn't tested here.", "the_layer_alone_in_rev-vdW-DF2": {"copies_by_their_bonds": {"Cu to 1 Al": 15, "Cu to 4 Al": 12, "Cu to 6 Al and 2 Cu": 3, "Cu to 2 Al": 3, "Cu to 3 Al and 1 Cu": 2, "Cu to 3 Al": 2, "Cu to 7 Al and 2 Cu": 1, "Cu to 6 Al and 1 Cu": 1, "Cu to 6 Al": 1}, "contacts_of_bonding_length_between_copies": {"Cu–Cu": 100}, "it_rebuilds_the_face": "It moves atoms of the slab by up to about 1.6 Å."}, "known_errors": ["Against 9 binding energies of H, O and small molecules on Ru, Rh and Ir, derived from measurements, the mean absolute error was 0.33 eV (29% of the mean size) in rev-vdW-DF2, 0.49 (43%) in r²SCAN+rVV10, 0.33 (29%) in optB88-vdW and 0.29 (25%) in RPBE. In rev-vdW-DF2, all of them were too strong. RPBE's error is mostly that of NH₃ and two alkanes, which it binds too weakly or not at all. In rev-vdW-DF2, 7 differences between them of over 0.2 eV (0.61 on average) were 25% off, and 100% had the right sign. So rev-vdW-DF2 missed our pass mark (0.2 eV and 25%, with differences under 50% off and 85% right in sign). Trends between faces are barely tested. No measured case had a halogen, a precursor or a large ligand, or was on Mo or a compound.", "In all 26 whole reactions that were checked against tabulated enthalpies (of metal halides, carbonyls and RuO₄), all four methods put the way from the gaseous precursor to the film too far uphill, by a mean 1.6 to 1.9 eV a molecule (47% to 57% of the mean size). Their spread doesn't show this error, and how it's shared among the steps is unknown.", "That check is of clean faces. Among spectators only two values were checked, water's binding among O on Ru and CO's barrier to burning among O on Rh (with 0.44 of a layer, against the measured 0.5), and the mean absolute error was 0.18 eV (20% of the mean size) in rev-vdW-DF2, 0.33 (37%) in r²SCAN+rVV10, 0.18 (21%) in optB88-vdW and 0.27 (30%) in RPBE. These are too few for a pass.", "A lower arrangement may exist. A fragment that is no step's reactant has seldom had such a start.", "Of 161 random states and tops on covered faces, a search twice as long from another seed found one lower by over 0.1 eV for 29 (18%), by 1.12 eV at most, and only a higher one for 25. It found one for 1 of the 2 that had none.", "In 14 random cases with no spin in the narrower cells, VASP's r²SCAN+rVV10 gave the saddles' heights over their two ends within 0.008 eV of this program's on average (1.0% of their mean size), and 0.04 eV at worst."], "search": "The learned potential PET-MAD relaxed 112 starts, and then 96 changes to the lowest. The starts brought the free molecule down onto the layer, so a lower form may lie behind a barrier. Another learned potential relaxed the lowest again, with more starts. DFT relaxed 4 of the proposed structures.", "reaction": "Cu(iPr-amd)(g) → Cu(iPr-amd)*", "its_energy_eV": {"covered": {"rev-vdW-DF2": -4.43, "r²SCAN+rVV10": -5.24, "optB88-vdW": -4.53, "RPBE": -2.48, "range": "2.76 eV, 66% of their mean size (0.81 eV without RPBE)", "signs": "agree"}, "clean": {"rev-vdW-DF2": -4.31, "r²SCAN+rVV10": -4.68, "optB88-vdW": -4.43, "RPBE": -2.87}}, "rise_from_the_clean_face_eV": {"rev-vdW-DF2": -0.11, "r²SCAN+rVV10": -0.56, "optB88-vdW": -0.1, "RPBE": 0.39, "range": "0.95 eV, 328% of their mean size (0.46 eV without RPBE)", "signs": "differ, but only by RPBE's"}, "in_rev-vdW-DF2": {"bonded": "Cu to 6 Cu; N to 2 Cu", "bonded_on_the_clean_face": "Cu to 4 Al and 1 Cu; N to 1 Al", "bonds_to_the_slab_Å": {"Cu1–Cu(l)": [2.4, 2.61, 2.62, 2.63, 2.66, 2.75], "N18–Cu(l)": [2.03, 2.11]}, "own_bonds_Å": {"C2–C6": 1.51, "Cu1–N7": 1.96, "C6–N7": 1.32, "N7–C8": 1.48, "C8–C10": 1.53, "C8–C14": 1.53, "C6–N18": 1.38, "N18–C19": 1.5, "C19–C21": 1.53, "C19–C25": 1.53}, "bader_charge_e": -0.25, "bader_charges_e": {"Cu1": 0.23, "C2": 0.02, "C6": 0.97, "N7": -1.11, "C8": 0.35, "C10": 0.01, "C14": 0.01, "N18": -1.08, "C19": 0.31, "C21": 0.01, "C25": 0.02}, "work_function_eV": {"the_layer_alone": 4.73, "with_it": 4.02}, "wavenumbers_cm-1": "41 51 60 62 86 103 105 120 123 148 160 169 184 192 215 217 228 247 270 313 341 378 410 417 465 480 519 572 669 761 812 861 897 898 907 926 929 985 1005 1028 1096 1112 1114 1127 1148 1157 1269 1289 1302 1319 1339 1344 1359 1362 1366 1386 1413 1415 1420 1425 1428 1434 1437 1443 1451 1453 1483 2831 2868 2922 2928 2930 2931 2975 2976 2985 2995 2996 3006 3007 3016 3022 3051 3087", "structure_Å": "Cu1 0.00 0.00 2.69; C2 -2.44 0.69 6.16; H3 -2.59 1.63 6.70; H4 -3.43 0.28 5.93; H5 -1.94 -0.01 6.83; C6 -1.69 0.90 4.86; N7 -0.67 0.12 4.52; C8 -0.13 -0.88 5.47; H9 -0.22 -0.49 6.50; C10 -0.87 -2.21 5.37; H11 -0.47 -2.93 6.10; H12 -1.95 -2.09 5.55; H13 -0.75 -2.64 4.36; C14 1.37 -1.06 5.22; H15 1.90 -0.10 5.27; H16 1.80 -1.74 5.97; H17 1.55 -1.50 4.22; N18 -2.15 1.85 3.98; C19 -3.05 2.97 4.44; H20 -3.21 3.52 3.49; C21 -4.46 2.59 4.91; H22 -4.52 2.33 5.97; H23 -5.11 3.46 4.75; H24 -4.86 1.76 4.31; C25 -2.33 3.96 5.36; H26 -2.11 3.54 6.35; H27 -1.38 4.28 4.90; H28 -2.96 4.84 5.50; Cu(l) 1.73 -0.56 0.82; Cu(l) -0.27 -2.12 1.18; Cu(l) 1.27 1.85 1.27; Cu(l) -2.35 -1.32 2.17; Cu(l) -0.87 2.47 2.54; Cu(l) -1.04 0.42 0.56; Cu(l) -2.97 1.11 2.18"}, "doubts": ["Some of these results are doubtful; see the notes after them."], "notes_on_the_results": {"doubts": ["Cu(iPr-amd)* moves distant atoms of the slab or the layer by up to 0.96 Å, so its energy may include a change of the face itself.", "The layer itself may not last. In rev-vdW-DF2 a structure of it in which one of the slab's atoms left its site lay 0.98 eV lower, and was set aside."]}, "run_times": ["a search for a fragment's layers with the learned potential PET-MAD (153 atoms): 6,309 s on 16 vCPUs (AMD EPYC).", "anneals by molecular dynamics, and relaxations with a learned potential, and not DFT (150 atoms): 49 s on one shared H100.", "relaxations with a learned potential, and not DFT, 2 runs (150 to 178 atoms): 2 to 89 s each on one shared H100.", "rev-vdW-DF2 relaxation of a slab in our DFT code, 9 runs (150 to 178 atoms): 170 to 1,514 s each on 16 vCPUs (AMD EPYC, Intel Xeon).", "a run of our DFT code that needed more memory, 5 runs (150 to 178 atoms): 316 to 640 s each on 16 vCPUs (AMD EPYC, Intel Xeon).", "rev-vdW-DF2 single point on a slab in our DFT code, with a search for lower electronic states, 5 runs (150 to 178 atoms): 396 to 597 s each on 32 vCPUs (Intel Xeon).", "a search for a fragment's poses with the learned potential PET-MAD (178 atoms): 4,313 s on 16 vCPUs (Intel Xeon).", "r²SCAN+rVV10 single point on a slab in our DFT code, with a search for lower electronic states, 3 runs (150 to 178 atoms): 367 to 582 s each on 16 vCPUs (AMD EPYC, Intel Xeon).", "optB88-vdW single point on a slab in our DFT code, with a search for lower electronic states, 3 runs (150 to 178 atoms): 71 to 500 s each on 16 vCPUs (AMD EPYC, Intel Xeon).", "RPBE single point on a slab in our DFT code, with a search for lower electronic states, 3 runs (150 to 178 atoms): 97 to 284 s each on 16 vCPUs (AMD EPYC, Intel Xeon).", "rev-vdW-DF2 single point on a slab in our DFT code, with a search for lower electronic states, 2 runs (150 atoms): 130 to 253 s each on 16 vCPUs (Intel Xeon).", "rev-vdW-DF2 force constants of an adsorbate by finite differences in our DFT code, 5 runs (178 atoms): 1,275 to 4,714 s each on 16 vCPUs (AMD EPYC, Intel Xeon)."]}